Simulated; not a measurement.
{"formula": "Ba4AgBi8", "space_group": "Pmm2", "property": "plasma frequency and Fermi velocity", "method": {"name": "r²SCAN+rVV10", "program": "The DFT code and BoltzTraP2 26.3.1", "known_error": "In our tests on 28 metals, its plasma frequencies missed the measured ones by 13% in the median and were mostly too high, most of all in the magnets Fe and FeSn, at 1.7 and 2.6 times the measured."}, "notes": ["BoltzTraP2 interpolated the bands from 1452 irreducible k-points. The sums over the Fermi surface are at 300 K, without spin–orbit coupling. The plasma frequency is Drude's, unscreened. All electrons are taken to have one mean free path λ, which isn't calculated. Correlations that make electrons heavier are left out."], "structure": {"cell": {"a": 4.718, "b": 5.146, "c": 18.866}, "sites": [["Ba", "1a", 0, 0, 0], ["Ba", "1b", 0, 0.5, 0.4845], ["Ba", "1c", 0.5, 0, 0.2022], ["Ba", "1d", 0.5, 0.5, 0.6971], ["Ag", "1a", 0, 0, 0.7706], ["Bi", "1a", 0, 0, 0.3509], ["Bi", "1a", 0, 0, 0.6227], ["Bi", "1b", 0, 0.5, 0.1585], ["Bi", "1b", 0, 0.5, 0.8541], ["Bi", "1c", 0.5, 0, 0.5136], ["Bi", "1c", 0.5, 0, 0.8551], ["Bi", "1d", 0.5, 0.5, 0.0499], ["Bi", "1d", 0.5, 0.5, 0.3376]], "relaxed_in": "r²SCAN+rVV10", "starting_structure": "a calculated one from the Alexandria database"}, "values": {"plasma_frequency_eV": 4.05, "rms_fermi_velocity_1e5_m_per_s": 9.21, "resistivity_times_mean_free_path_1e-16_ohm_m2": 29.6, "lowest_plasma_frequency_eV": 0.7, "highest_plasma_frequency_eV": 5.24, "resistivity_times_mean_free_path_along_best_axis_1e-16_ohm_m2": 18.5, "resistivity_times_mean_free_path_along_worst_axis_1e-16_ohm_m2": 503}, "ground_state": {"method": "r²SCAN+rVV10", "program": "dft", "energy_above_hull_meV_per_atom": 44, "magnetic_order": "none"}, "notes_on_the_results": {"notes": ["The plasma frequency is 5.24 eV along b, 4.60 along a and 0.70 along c, with a root mean square of 4.05. On their own k-mesh, these sums have 0.26 states per eV and atom at the Fermi level.", "The resistivity times λ is 18.5 × 10⁻¹⁶ Ω m² along b, 22.1 along a and 503 along c, with a harmonic mean of 29.6.", "The remaining notes are on the crystal's structure and ground state.", "Spin–orbit coupling takes the ground state's density of states at the Fermi level from 0.30 to 0.37 per eV per atom."]}, "run_times": {"this_property": ["r²SCAN+rVV10 single point with band energies, 9 runs (13 atoms, 112 k-points): from 18 s (bands at 42 k-points) to 2.6 min (bands at 1,452 k-points) on 16 vCPUs, summing to 11 min.", "BoltzTraP2, band interpolation and Boltzmann transport, 5 runs (13 atoms, 8 bands): from 5 s (42 irreducible k-points) to 16 s (1,452 irreducible k-points) on 4 vCPUs (AMD EPYC), summing to 39 s.", "Together these used 3.0 vCPU-hours."]}}